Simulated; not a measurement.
{"formula": "TaWTe4", "space_group": "Pmn2_1", "property": "plasma frequency and Fermi velocity", "method": {"name": "r²SCAN+rVV10", "program": "The DFT code and BoltzTraP2 26.3.1", "known_error": "In our tests on 28 metals, its plasma frequencies missed the measured ones by 13% in the median and were mostly too high, most of all in the magnets Fe and FeSn, at 1.7 and 2.6 times the measured."}, "notes": ["BoltzTraP2 interpolated the bands from 315 irreducible k-points. The sums over the Fermi surface are at 300 K, without spin–orbit coupling. The plasma frequency is Drude's, unscreened. All electrons are taken to have one mean free path λ, which isn't calculated. Correlations that make electrons heavier are left out."], "structure": {"cell": {"a": 3.54, "b": 6.484, "c": 13.645}, "sites": [["Ta", "2a", 0, 0.0615, 0], ["W", "2a", 0, 0.5813, 0.4868], ["Te", "2a", 0, 0.193, 0.3905], ["Te", "2a", 0, 0.3256, 0.8417], ["Te", "2a", 0, 0.6623, 0.0961], ["Te", "2a", 0, 0.8358, 0.6471]], "relaxed_in": "r²SCAN+rVV10", "starting_structure": "a calculated one, made by putting other elements into a structure from the Materials Project or the Crystallography Open Database and relaxing it with the learned potential PET-OMat"}, "values": {"plasma_frequency_eV": 2.38, "rms_fermi_velocity_1e5_m_per_s": 3.92, "resistivity_times_mean_free_path_1e-16_ohm_m2": 36.1, "lowest_plasma_frequency_eV": 1.29, "highest_plasma_frequency_eV": 3.34, "resistivity_times_mean_free_path_along_best_axis_1e-16_ohm_m2": 20.4, "resistivity_times_mean_free_path_along_worst_axis_1e-16_ohm_m2": 100}, "ground_state": {"method": "r²SCAN+rVV10", "program": "dft", "energy_above_hull_meV_per_atom": 9, "magnetic_order": "none"}, "notes_on_the_results": {"notes": ["The plasma frequency is 3.34 eV along a, 2.03 along b and 1.29 along c, with a root mean square of 2.38. On their own k-mesh, these sums have 0.37 states per eV and atom at the Fermi level.", "The resistivity times λ is 20.4 × 10⁻¹⁶ Ω m² along a, 41.3 along b and 100 along c, with a harmonic mean of 36.1."]}, "run_times": {"this_property": ["r²SCAN+rVV10 single point with band energies, 5 runs (12 atoms, 144 k-points): from 21 s (bands at 136 k-points) to 2.0 min (bands at 320 k-points) on 16 vCPUs, summing to 4.0 min.", "BoltzTraP2, band interpolation and Boltzmann transport, 3 runs (12 atoms): from 2 s (7 bands, 56 irreducible k-points) to 4 s (9 bands, 315 irreducible k-points) on 4 vCPUs (Intel Xeon), summing to 8 s.", "Together these used 65 vCPU-minutes."]}}